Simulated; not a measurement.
{"formula": "Ga2Al2Sn", "space_group": "P4/mbm", "property": "electric field gradients and quadrupole couplings", "method": {"name": "r²SCAN", "program": "dft", "known_error": "In our tests on 74 crystals, 83 quadrupole couplings of various elements lay typically 10% from the measured ones, and within 25% four times in five, though small ones can be far off."}, "notes": ["The gradients are for atoms at rest. Vzz is the tensor's principal value of largest size. A coupling is the size of eQVzz/h, for the isotope's tabulated quadrupole moment Q (Stone, IAEA, INDC(NDS)-0833, 2021).", "Spin–orbit coupling is left out, which can move the gradients at and beside Sn. In our tests it moved some heavy elements' by next to nothing, and Bi's in Bi₂Se₃ by over half.", "The remaining notes are on the crystal's structure and ground state.", "r²SCAN puts grey tin, the reference for Sn, about 0.1 eV per atom too far below white tin, the metal (against the real difference in Mehl et al., arXiv:2010.07168). So a metal's formation energy can be about 0.1 eV too high for each Sn atom, as our fit to measured intermetallics also finds, with a wide scatter. That changes its energy above the hull only where elemental Sn is a competing phase."], "caution": "Some of these results are doubtful; see the notes after them.", "values": {"sites": {"Ga": {"Vzz_1e21_V_per_m2": -3.02, "asymmetry": 0.82, "isotope": "69Ga", "quadrupole_coupling_size_MHz": 12.5, "highest_NQR_line_MHz": 6.91}, "Al": {"Vzz_1e21_V_per_m2": 0.9, "asymmetry": 0.5, "Vzz_axis": "at right angles to c", "isotope": "27Al", "quadrupole_coupling_size_MHz": 3.19, "highest_NQR_line_MHz": 0.915}, "Sn": {"Vzz_1e21_V_per_m2": -10.9, "asymmetry": 0.0}}}, "structure": {"cell": {"a": 8.053, "c": 2.947}, "sites": [["Ga", "4g", 0.1635, 0.6635, 0], ["Al", "4h", 0.3694, 0.8694, 0.5], ["Sn", "2a", 0, 0, 0]], "relaxed_in": "r²SCAN", "starting_structure": "a calculated one from the Alexandria database"}, "ground_state": {"method": "r²SCAN", "program": "dft", "energy_above_hull_meV_per_atom": 164, "magnetic_order": "none"}, "notes_on_the_results": {"notes": ["By Löwdin's projections, Al's p orbital along the axis of Vzz holds 0.56 electrons, and the two across it 0.62 each on average. These counts move charge from anions to cations, so they compare only between sites with like neighbours, and to about 0.03 electron. In our tests an imbalance of under 0.2 electron followed the gradient poorly.", "At Ga and Sn, a coarser mesh of k-points may change the gradient by up to a quarter, or by 0.04 × 10²¹ V/m² where it is small.", "Where the asymmetry is near 1, Vzz's sign and axis say little."]}, "run_times": {"this_property": ["r²SCAN single point with electric field gradients (10 atoms, 2,000 k-points): 13 s on 16 vCPUs (Intel Xeon).", "r²SCAN single point with electric field gradients (10 atoms, 960 k-points): 18 s on 4 vCPUs (AMD EPYC).", "r²SCAN single point (10 atoms, 450 k-points): 20 s on 4 vCPUs (AMD EPYC).", "Together these used 6.0 vCPU-minutes."]}}